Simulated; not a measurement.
{"formula": "Zr6Rh5Zn", "space_group": "Immm", "property": "relaxed structure and formation energy", "method": {"name": "r²SCAN", "program": "dft", "known_error": "On alloys and other crystals with few anions or none in our tests, it missed measured formation enthalpies by 0.05 eV per atom and volumes by 1.5% on average. Its competing phases and elements may have used any of our builds. Put on one zero, their energies agreed within 0.13 meV per atom in nine of ten, but about one magnetic run in fifty ended in another state."}, "notes": ["A learned potential took the relaxation's first steps, and DFT finished it. No distortion of lower symmetry was looked for, except any that an order of spins or orbitals brings, so the crystal may be unstable against one.", "The hull is built from a list of measured and predicted phases of these elements, in the same method. Most of those were relaxed by a learned potential and then loosely by DFT, which in a few left the potential's cell as it was.", "In our tests the cohesive energies of 22 transition metals missed by 0.4 eV per atom on average, and a compound carries its elements' errors in proportion.", "The states at the Fermi level are averaged over about 0.1 eV.", "A label such as Zr1 counts that element's sites, in the structure's order.", "The formation energy is relative to ω-Zr (lower in r²SCAN than its usual form), fcc Rh and hcp Zn.", "Our list of phases has no other structure of this formula, so none was compared."], "structure": {"cell": {"a": 4.585, "b": 6.532, "c": 14.364}, "sites": [["Zr", "4g", 0, 0.2436, 0], ["Zr", "8l", 0, 0.2482, 0.3302], ["Rh", "2b", 0, 0.5, 0.5], ["Rh", "4i", 0, 0, 0.1672], ["Rh", "4j", 0.5, 0, 0.3571], ["Zn", "2c", 0.5, 0.5, 0]], "relaxed_in": "r²SCAN", "before_relaxation": {"source": "a calculated one from the Alexandria database", "space_group": "Immm", "cell": {"a": 4.651, "b": 6.64, "c": 14.108}, "sites": [["Zr", "4g", 0, 0.2434, 0], ["Zr", "8l", 0, 0.2524, 0.3319], ["Rh", "2b", 0, 0.5, 0.5], ["Rh", "4i", 0, 0, 0.1717], ["Rh", "4j", 0.5, 0, 0.3461], ["Zn", "2c", 0.5, 0.5, 0]]}}, "values": {"formation_energy_eV_per_atom": -0.704, "energy_above_hull_meV_per_atom": 76, "cohesive_energy_eV_per_atom": 5.94, "band_gap_eV": 0.0, "states_at_fermi_level_per_eV_per_atom": 0.66, "unenhanced_sommerfeld_coefficient_mJ_per_K2_per_mol_of_atoms": 1.55, "density_g_per_cm3": 8.7, "volume_Å3_per_atom": 17.93, "magnetic_order": "none", "dimensions_of_bonding": 3, "is_polar": false, "nearest_neighbours_Å": {"Zr–Rh": 2.65, "Zr–Zn": 2.84}, "neighbours": {"Zr1": "6 Rh (2 at 2.65, 2 at 2.79 and 2 at 2.88 Å), 2 Zn at 2.84 Å and 6 Zr (1 at 3.18 and 5 at 3.35 Å)", "Zr2": "7 Rh at 2.82 to 3.15 Å, 1 Zn at 2.93 Å and 6 Zr at 3.24 to 3.35 Å", "Rh1": "8 Zr (4 at 2.79 and 4 at 2.94 Å), 2 Zn at 3.27 Å and 4 Rh at 3.32 Å", "Rh2": "8 Zr (4 at 2.82, 2 at 2.85 and 2 at 2.88 Å) and 4 Rh (2 at 3.28 and 2 at 3.32 Å)", "Rh3": "8 Zr (2 at 2.65, 4 at 2.83 and 2 at 3.15 Å), 2 Zn at 3.08 Å and 2 Rh at 3.28 Å", "Zn": "8 Zr (4 at 2.84 and 4 at 2.93 Å) and 6 Rh (4 at 3.08 and 2 at 3.27 Å)"}, "lowest_mixture_of_other_formulas": [{"formula": "ZrRh", "space_group": "Pnma", "share_of_atoms": 0.833, "formation_energy_eV_per_atom": -0.871, "structure_is_from": "the Materials Project"}, {"formula": "ZrZn", "space_group": "Pm-3m", "share_of_atoms": 0.167, "formation_energy_eV_per_atom": -0.322, "structure_is_from": "the Materials Project"}], "energy_above_that_mixture_meV_per_atom": 76}, "notes_on_the_results": {"notes": ["No lower state came from starting with parallel or opposed spins."]}, "run_times": {"relaxation_and_ground_state": ["The learned potential PET-MAD, first guess at the structure, which DFT may not use (12 atoms): 20 s on 4 vCPUs (AMD EPYC).", "r²SCAN single point, 8 runs (12 atoms): from 16 s (160 k-points, light settings) to 48 s (160 k-points, spin-polarised, light settings) on 4 vCPUs (Intel Xeon), summing to 4.1 min.", "r²SCAN single point, 4 runs: from 19 s (12 atoms, 160 k-points, spin-polarised, light settings) to 38 s (24 atoms, 120 k-points, spin-polarised, light settings) on 16 vCPUs (Intel Xeon), summing to 1.8 min.", "r²SCAN relaxation (12 atoms, 200 k-points, 8 steps): 20 s on 16 vCPUs (Intel Xeon).", "r²SCAN single point with band energies (12 atoms, 240 k-points, bands at 193 k-points): 26 s on 16 vCPUs (Intel Xeon).", "Together these used 59 vCPU-minutes."]}}